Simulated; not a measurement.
{"formula": "Ba5Nb2O9(O2)", "space_group": "C2/c", "property": "band gap under pressure", "method": {"name": "r²SCAN, from cells of slightly less and more volume with the shape and atoms relaxed, at 0 K", "program": "dft", "known_error": "In our tests of r²SCAN on nine mostly stiff crystals without moments, the gap's dE/d ln V was on average 1.0 eV from the measured one and its dE/dP 7 meV per GPa, though a soft crystal's error per GPa can be many times that."}, "notes": ["The remaining notes are on the crystal's structure and ground state.", "In a wide-gap oxide of Ti, V, Nb, Ta, Mo or W, the gap in r²SCAN is typically 0 to 15% below the measured edge of absorption, by our tests."], "caution": "Some of these results are doubtful; see the notes after them.", "structure": {"cell": {"a": 6.077, "b": 10.46, "c": 18.371, "beta": 91.43}, "sites": [["Ba", "4e", 0, 0.163, 0.25], ["Ba", "8f", 0.0027, 0.4992, 0.3608], ["Ba", "8f", 0.0112, 0.1641, 0.4774], ["Nb", "8f", 0.0063, 0.1672, 0.6699], ["O", "4e", 0, 0.6853, 0.25], ["O", "8f", 0.027, 0.0064, 0.6235], ["O", "8f", 0.1056, 0.4635, 0.5009], ["O", "8f", 0.208, 0.2436, 0.8928], ["O", "8f", 0.2201, 0.0964, 0.7572], ["O", "8f", 0.2413, 0.2563, 0.3722]], "relaxed_in": "r²SCAN", "starting_structure": "a calculated one from the Alexandria database"}, "values": {"gap_slope_with_pressure_meV_per_GPa": 3.5, "gap_slope_with_log_volume_eV": -0.28, "least_direct_gap_slope_with_log_volume_eV": -0.28, "hydrostatic_bulk_modulus_GPa": 80.3}, "ground_state": {"method": "r²SCAN", "program": "dft", "energy_above_hull_meV_per_atom": 0, "band_gap_eV": 3.16, "magnetic_order": "none"}, "notes_on_the_results": {"notes": ["With 2% less and more volume (steps of 0.02 in ln V), and the shape and atoms relaxed, the pressure changes by +1.69 and −1.53 GPa, which is a bulk modulus of 80.3 GPa. Each 1% of volume changes a by 0.42%, b by 0.40% and c by 0.18%, and the angles too.", "The r²SCAN gap changes by +8 meV when squeezed and by −4 meV when stretched, so dE/d ln V is −0.28 eV and dE/dP is 3.5 meV per GPa. The two sides differ, so that slope is rough.", "The gap stays direct, so the least direct gap has nearly the same slope.", "A slope of under 1 eV in the volume is within the method's error, so even its sign is unsure."]}, "run_times": {"this_property": ["r²SCAN relaxation in a fixed cell, 7 runs (36 atoms, 64 k-points): from 28 s (4 steps) to 1.7 min (6 steps) on 16 vCPUs (AMD EPYC), summing to 5.5 min.", "r²SCAN single point with band energies, 3 runs (36 atoms, 24 k-points): from 15 s (bands at 24 k-points) to 20 s (bands at 30 k-points) on 16 vCPUs (AMD EPYC), summing to 52 s.", "Together these used 1.7 vCPU-hours."]}}